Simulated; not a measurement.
{"formula": "NiPt4Cu4", "space_group": "I4/mmm", "property": "magnetic ground state among collinear orders", "method": {"name": "r²SCAN", "program": "dft", "known_error": "On metals of V to Ni other than oxides and halides in our tests, it told rightly whether a magnet has a net moment or is an antiferromagnet in 82 of 96, made strong magnets' net moments 14% too large on average, and gave moments to 13 of 22 that have no magnetic order. Its competing phases and elements may have used any of our builds. Put on one zero, their energies agreed within 0.13 meV per atom in nine of ten, but about one magnetic run in fifty ended in another state."}, "notes": ["The moments are spins alone, and a site's is that within a sphere whose radius is about 0.4 of its atom's shortest bond.", "The values with spin–orbit coupling rest on a further run, with no atom moved and the spins started along c. All the others leave it out.", "Plain r²SCAN's moments in the antiferromagnetic metals that we tested were about right where the measured ones are large, but 1 to 2 μB too high where those are about 2 μB or less. Plain r²SCAN also gives moments, small or large, to many metals that have no magnetic order."], "caution": "Some of these results are doubtful; see the notes after them.", "structure": {"cell": {"a": 8.066, "c": 3.662}, "sites": [["Ni", "2a", 0, 0, 0], ["Pt", "8h", 0.3346, 0.3346, 0], ["Cu", "8i", 0.3394, 0, 0]], "relaxed_in": "r²SCAN", "starting_structure": "a calculated one from the Alexandria database"}, "values": {"magnetic_order": "antiferromagnetic", "kind_of_order_is_decided_in_this_method": true, "net_moment_μB_per_formula_unit": 0.0, "site_moments_μB": {"Ni": [0.67, -0.67], "Pt": [0.04, -0.04]}, "with_spin_orbit": {"sizes_of_spin_moments_μB": {"Ni": 0.54}}, "without_it_on_the_same_k_points": {"sizes_of_spin_moments_μB": {"Ni": 0.68}}, "list_of_orders": [{"order": "the ground state's order (spins opposed in none of the Ni–Ni pairs at 3.66 Å and all at 5.99 Å)", "energy_meV_per_magnetic_atom": -13.5}, {"order": "spins opposed in none of the Ni–Ni pairs at 3.66 Å and half at 5.99 Å", "energy_meV_per_magnetic_atom": -11.7}, {"order": "spins opposed in all of the Ni–Ni pairs at 3.66 Å and half at 5.99 Å (0.5 μB on Ni)", "energy_meV_per_magnetic_atom": -3.4}, {"order": "no moments", "energy_meV_per_magnetic_atom": 0}]}, "ground_state": {"method": "r²SCAN", "program": "dft", "energy_above_hull_meV_per_atom": 73}, "notes_on_the_results": {"notes": ["By their coarse meshes of k-points, the list's energies can be several meV off.", "Spins are parallel out to 3.66 Å, and opposed in all of the Ni–Ni pairs at 5.99 Å and in none at 7.32 Å. The spins form alternating (100) layers, 4.0 Å apart. Only some starts reach its moments, and DFT often gives such a metal moments that the real one lacks, so this one's may not be real.", "This is the lowest state found from eight collinear starts. The list's distances and energies, per Ni, are from rougher runs with fewer k-points, on the structure relaxed from parallel spins. With the full k-points, and relaxed only where that promised a gain, this state lies 14.2 meV per Ni below the state without moments. Relaxing this order promised next to no gain, so its structure is the one to which the parallel start relaxed."]}}